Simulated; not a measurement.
{"formula": "Cs2Ag2SnTe4", "space_group": "Fmm2", "property": "spin–orbit splittings at the band edges", "method": {"name": "r²SCAN with spin–orbit coupling", "program": "dft", "known_error": "In our tests on 11 semiconductors with no atom heavier than tellurium, r²SCAN's split-off energies were typically 5% under the measured ones (in Carrier and Wei, arXiv:cond-mat/0403409), while its gaps are usually too narrow, and its spin splittings have had only one test against measurement (Sakano et al., arXiv:1205.3005)."}, "notes": ["The bands, and so the gap, were made self-consistent with spin–orbit coupling, with no atom moved.", "Coordinates of k are in the reciprocal axes of the conventional cell.", "The remaining notes are on the crystal's structure and ground state.", "r²SCAN+rVV10 puts Cu's and Ag's filled d levels too high, so such a compound's gap is typically 0.6 to 1.1 eV too narrow, and can close."], "values": {"r²SCAN_gap_without_the_coupling_eV": 0.79, "r²SCAN_gap_with_the_coupling_eV": 0.72, "valence_top_at": "Γ", "conduction_bottom_at": "near k = (1, 0.96, 0)", "valence_spin_splitting_meV": 0, "valence_spin_splitting_coefficient_α_eV_Å": 0.11, "conduction_spin_splitting_meV": 8, "conduction_spin_splitting_coefficient_α_eV_Å": 0.19}, "structure": {"cell": {"a": 12.616, "b": 13.203, "c": 7.674}, "sites": [["Cs", "8b", 0.25, 0.25, 0], ["Ag", "8d", 0.1144, 0, 0.0877], ["Sn", "4a", 0, 0, 0.5166], ["Te", "8c", 0, 0.1588, 0.2741], ["Te", "8d", 0.1741, 0, 0.7381]], "relaxed_in": "r²SCAN+rVV10", "starting_structure": "a calculated one, made by putting other elements into a structure from the Materials Project or the Crystallography Open Database and relaxing it with the learned potential PET-OMat"}, "ground_state": {"method": "r²SCAN+rVV10", "program": "dft", "energy_above_hull_meV_per_atom": 0, "magnetic_order": "none"}, "notes_on_the_results": {"notes": ["Without the coupling, neither edge is a threefold level that lies clear of the other bands, so no split-off energy is given.", "Spins at the valence edge: the band's two branches lie within 1 meV of each other. Near Γ they part by 2αk, with a linear coefficient α of 0.11 eV Å along [0 1 0] and next to nothing across it. The spins keep mostly to one axis, along [1 0 0]. Their component along it makes up 94% of their squared length, with each direction of k weighted by its splitting squared. Rashba's pattern makes up 73% of the spins' squared length, with the same weights.", "Spins at the conduction edge: the band's two branches lie 7.7 meV apart. The edge lies 0.020 Å⁻¹ from the zone-boundary point k = (1, 1, 0), where time reversal makes them meet, and under 1 meV lower than the band there. Near that point they part by 2αk, with a linear coefficient α of 0.19 eV Å along [0 1 0], 0.09 along [1 0 0], and next to nothing at right angles to both. The spins circle round the point at right angles to k, in Rashba's pattern. Their component along any one axis makes up at most 80% of their squared length, with each direction of k weighted by its splitting squared. Rashba's pattern makes up 90% of the spins' squared length, with the same weights."]}, "run_times": {"this_property": ["r²SCAN single point, 2 runs (9 atoms): 12 s (3×3×3 k-mesh) and 33 s (5×5×5 k-mesh) on 4 vCPUs (Intel Xeon).", "r²SCAN single point with band energies (9 atoms, 72 k-points, bands at 72 k-points): 7 s on 16 vCPUs (AMD EPYC).", "r²SCAN single point with band energies (9 atoms, 72 k-points, bands at 4 k-points): 29 s on 4 vCPUs (Intel Xeon).", "r²SCAN+SOC single point with band energies (9 atoms, 45 k-points, with a search for the band edges over many further k-points): 43 s on 16 vCPUs (Intel Xeon).", "Together these used 18 vCPU-minutes."]}}